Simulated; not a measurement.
{"formula": "Ag4Au3In2", "space_group": "P-1", "property": "Mössbauer parameters", "of": {"nucleus": "197Au"}, "method": {"name": "r²SCAN", "program": "dft", "known_error": "Those of linear gold(I) were 11 to 38% too small, and those of square-planar gold(III) up to 1.9 mm/s off, most of all where the measured one is near zero."}, "notes": ["Spin–orbit coupling is left out, which can move the gradients at and beside Au and In. In our tests it moved some heavy elements' by next to nothing, and Bi's in Bi₂Se₃ by over half.", "Where the asymmetry is near 1, the signs and Vzz's axis say little."], "caution": "Some of these results are doubtful; see the notes after them.", "structure": {"cell": {"a": 5.092, "b": 5.092, "c": 7.775, "alpha": 87.9, "beta": 71.17, "gamma": 60.67}, "sites": [["Ag", "2i", 0.3308, 0.3304, 0.9995], ["Ag", "2i", 0.4526, 0.0995, 0.3301], ["Au", "1a", 0, 0, 0], ["Au", "2i", 0.2148, 0.5654, 0.6673], ["In", "2i", 0.1225, 0.7614, 0.3242]], "relaxed_in": "r²SCAN", "starting_structure": "a calculated one from the Alexandria database"}, "values": {"sites": {"Au1": {"isomer_shift_mm_per_s": null, "quadrupole_splitting_mm_per_s": 0.61, "Vzz_1e21_V_per_m2": 4.98, "asymmetry": 0.98}, "Au2": {"isomer_shift_mm_per_s": null, "quadrupole_splitting_mm_per_s": -0.35, "Vzz_1e21_V_per_m2": -3.34, "asymmetry": 0.05, "Vzz_axis": "at 73° to its shortest bond (to In)"}}}, "ground_state": {"method": "r²SCAN", "program": "dft", "energy_above_hull_meV_per_atom": 36, "magnetic_order": "none"}, "notes_on_the_results": {"notes": ["The parameters are for atoms at rest. Velocities are for the γ ray of 77.3 keV. The splitting has the sign of eQVzz, for the ground level's tabulated quadrupole moment Q of +547 mb (Stone, IAEA, INDC(NDS)-0833, 2021). A site's number counts its element's sites in the structure's order.", "At Au1 the isomer shift comes out as +1.05 mm/s.", "At Au1, a coarser mesh of k-points changes the quadrupole splitting by 0.05 mm/s.", "At Au1 the asymmetry is so near 1 that the quadrupole splitting and Vzz have no sign.", "At Au2 the isomer shift comes out as +1.36 mm/s.", "At Au2, a coarser mesh of k-points changes the quadrupole splitting by 0.04 mm/s.", "By Löwdin's projections in the DFT code, Au1's d orbitals hold 9.77 electrons, and dxy + dx²−y² − (dxz + dyz)/2 − dz² is +0.05, with z along the axis of Vzz; Au2's d orbitals hold 9.73 electrons, and dxy + dx²−y² − (dxz + dyz)/2 − dz² is −0.02, with z along the axis of Vzz. These counts move charge from anions to cations, so they compare only between sites with like neighbours, and to about 0.03 electron. A positive imbalance makes Vzz more positive, but uneven p orbitals, which aren't counted, often outweigh it.", "The isomer shift is against a source in Pt, from the density at the nucleus by a straight line that is fitted to the measured shifts of 12 sites. It misses those by nearly a fifth of their range, so the shift isn't given as a value.", "The remaining notes are on the crystal's structure and ground state.", "Another structure of this formula, one from Alexandria in space group C2/m, lies 8 meV per atom below the crystal."]}, "run_times": {"this_property": ["r²SCAN single point with electric field gradients (9 atoms, 2,560 k-points): 2.8 min on 16 vCPUs (Intel Xeon).", "r²SCAN single point with electric field gradients on a coarser k-mesh as a check (9 atoms, 1,232 k-points): 73 s on 16 vCPUs (Intel Xeon).", "r²SCAN single point (9 atoms, 600 k-points): 38 s on 16 vCPUs (Intel Xeon).", "Together these used 74 vCPU-minutes."]}}